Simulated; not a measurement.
{"formula": "CaYAl3O7", "space_group": "Cmm2", "property": "Raman spectrum", "method": {"name": "harmonic modes at Γ, from force constants, Born charges and Raman tensors by perturbation theory in r²SCAN, with Placzek's formula for a powder's areas at 532 nm and 300 K, off resonance", "program": "The DFT code, with our own scripts for the modes, their symmetries and their areas", "known_error": "In our tests on 40 insulators, half of 110 measured Raman lines were met within 1.4%, and nine in ten within 7%; the line of largest area was the one that is measured strongest in 8 of 10 crystals (whose spectra we took from memory), and no efficiency was set against a measured one."}, "notes": ["Strongest means of largest area. Widths aren't calculated, and a narrow line may stand taller.", "A mode whose frequency is imaginary or zero has no Raman strength.", "Only a few kinds of bond are examined in naming a mode's motion, so it may also stretch others.", "A negative frequency is an imaginary one.", "Stability away from Γ wasn't calculated.", "The remaining notes are on the crystal's structure and ground state.", "The gap in r²SCAN is typically 20 to 30% too narrow, by our tests."], "caution": "Some of these results are doubtful; see the notes after them.", "structure": {"cell": {"a": 10.866, "b": 10.878, "c": 5.042}, "sites": [["Ca", "4e", 0, 0.1599, 0], ["Y", "4d", 0.3391, 0, 0.0316], ["Al", "4c", 0.25, 0.25, 0.516], ["Al", "4d", 0.146, 0, 0.4729], ["Al", "4e", 0, 0.3562, 0.5596], ["O", "2a", 0, 0, 0.3347], ["O", "2b", 0, 0.5, 0.7177], ["O", "4d", 0.1529, 0, 0.8146], ["O", "4e", 0, 0.3688, 0.2163], ["O", "8f", 0.1248, 0.2863, 0.7169], ["O", "8f", 0.2214, 0.1225, 0.3118]], "relaxed_in": "r²SCAN", "starting_structure": "a calculated one from the Alexandria database"}, "values": {"lines_allowed_by_symmetry": 69, "strongest_line_cm-1": 631, "strongest_line_percent_of_area": 12, "strongest_line_efficiency_1e-9_per_cm_per_sr": 13, "total_efficiency_1e-9_per_cm_per_sr": 100, "lines": [{"frequency_cm-1": -14, "symmetry": "A2", "area_percent_of_strongest": null, "kinetic_energy_and_motion": "O 42%, Y 39%, Ca 18%"}, {"frequency_cm-1": 59, "symmetry": "B1", "area_percent_of_strongest": 13, "kinetic_energy_and_motion": "O 53%, Y 37%"}, {"frequency_cm-1": 69, "symmetry": "A2", "area_percent_of_strongest": 48, "kinetic_energy_and_motion": "Ca 53%, Y 30%"}, {"frequency_cm-1": 101, "symmetry": "B2", "area_percent_of_strongest": 15, "kinetic_energy_and_motion": "O 59%, Ca 29%"}, {"frequency_cm-1": 134, "symmetry": "B2", "area_percent_of_strongest": 21, "kinetic_energy_and_motion": "Y 52%, O 36%"}, {"frequency_cm-1": 143, "symmetry": "B1", "area_percent_of_strongest": 2, "kinetic_energy_and_motion": "Ca 56%, O 26%"}, {"frequency_cm-1": 146, "symmetry": "A1", "area_percent_of_strongest": 38, "kinetic_energy_and_motion": "Ca 51%, Y 38%"}, {"frequency_cm-1": 147, "symmetry": "B2", "area_percent_of_strongest": 4, "kinetic_energy_and_motion": "Ca 56%, O 30%"}, {"frequency_cm-1": 178, "symmetry": "B1", "area_percent_of_strongest": 1, "kinetic_energy_and_motion": "Y 48%, Ca 23%, O 19%"}, {"frequency_cm-1": 183, "symmetry": "B2", "area_percent_of_strongest": 6, "kinetic_energy_and_motion": "O 39%, Al 38%, Ca 23%"}, {"frequency_cm-1": 189, "symmetry": "B1", "area_percent_of_strongest": "<1", "kinetic_energy_and_motion": "Al 45%, O 33%, Y 20%"}, {"frequency_cm-1": 192, "symmetry": "A1", "area_percent_of_strongest": 2, "kinetic_energy_and_motion": "O 41%, Y 29%, Al 15%"}, {"frequency_cm-1": 195, "symmetry": "A2", "area_percent_of_strongest": 1, "kinetic_energy_and_motion": "O 57%, Al 27%"}, {"frequency_cm-1": 197, "symmetry": "B1", "area_percent_of_strongest": 25, "kinetic_energy_and_motion": "O 73%"}, {"frequency_cm-1": 212, "symmetry": "A1", "area_percent_of_strongest": 25, "kinetic_energy_and_motion": "O 39%, Y 28%, Ca 25%"}, {"frequency_cm-1": 215, "symmetry": "A2", "area_percent_of_strongest": 11, "kinetic_energy_and_motion": "O 71%"}, {"frequency_cm-1": 224, "symmetry": "B2", "area_percent_of_strongest": 9, "kinetic_energy_and_motion": "O 50%, Ca 29%"}, {"frequency_cm-1": 226, "symmetry": "A1", "area_percent_of_strongest": 6, "kinetic_energy_and_motion": "O 42%, Y 40%, Al 15%"}, {"frequency_cm-1": 242, "symmetry": "A2", "area_percent_of_strongest": 20, "kinetic_energy_and_motion": "O 63%, Al 19%"}, {"frequency_cm-1": 242, "symmetry": "A1", "area_percent_of_strongest": 5, "kinetic_energy_and_motion": "Ca 50%, O 33%, Al 17%"}, {"frequency_cm-1": 245, "symmetry": "B1", "area_percent_of_strongest": 6, "kinetic_energy_and_motion": "O 51%, Y 41%"}, {"frequency_cm-1": 252, "symmetry": "B2", "area_percent_of_strongest": 9, "kinetic_energy_and_motion": "O 75%"}, {"frequency_cm-1": 271, "symmetry": "A2", "area_percent_of_strongest": 9, "kinetic_energy_and_motion": "O 78%, Al 20%"}, {"frequency_cm-1": 272, "symmetry": "B2", "area_percent_of_strongest": 1, "kinetic_energy_and_motion": "O 75%, Ca 16%"}, {"frequency_cm-1": 276, "symmetry": "A1", "area_percent_of_strongest": 2, "kinetic_energy_and_motion": "O 63%, Al 23%"}, {"frequency_cm-1": 292, "symmetry": "B2", "area_percent_of_strongest": 8, "kinetic_energy_and_motion": "O 53%, Al 26%, Ca 20%"}, {"frequency_cm-1": 300, "symmetry": "A1", "area_percent_of_strongest": 8, "kinetic_energy_and_motion": "O 67%, Ca 15%"}, {"frequency_cm-1": 303, "symmetry": "B1", "area_percent_of_strongest": 18, "kinetic_energy_and_motion": "O 88%"}, {"frequency_cm-1": 304, "symmetry": "A2", "area_percent_of_strongest": 21, "kinetic_energy_and_motion": "O 73%, Al 27%"}, {"frequency_cm-1": 318, "symmetry": "A1", "area_percent_of_strongest": 13, "kinetic_energy_and_motion": "O 57%, Al 27%"}, {"frequency_cm-1": 320, "symmetry": "B1", "area_percent_of_strongest": 21, "kinetic_energy_and_motion": "O 64%, Al 31%"}, {"frequency_cm-1": 332, "symmetry": "B2", "area_percent_of_strongest": 1, "kinetic_energy_and_motion": "O 59%, Al 38%"}, {"frequency_cm-1": 342, "symmetry": "A1", "area_percent_of_strongest": 32, "kinetic_energy_and_motion": "O 70%, Al 25%"}, {"frequency_cm-1": 351, "symmetry": "B1", "area_percent_of_strongest": 11, "kinetic_energy_and_motion": "O 64%, Al 35%"}, {"frequency_cm-1": 367, "symmetry": "A1", "area_percent_of_strongest": 14, "kinetic_energy_and_motion": "O 61%, Al 23%"}, {"frequency_cm-1": 373, "symmetry": "B2", "area_percent_of_strongest": 3, "kinetic_energy_and_motion": "O 65%, Al 35%"}, {"frequency_cm-1": 391, "symmetry": "B1", "area_percent_of_strongest": 2, "kinetic_energy_and_motion": "O 71%, Al 28%"}, {"frequency_cm-1": 394, "symmetry": "A2", "area_percent_of_strongest": 3, "kinetic_energy_and_motion": "O 63%, Al 32%"}, {"frequency_cm-1": 398, "symmetry": "A2", "area_percent_of_strongest": 7, "kinetic_energy_and_motion": "O 66%, Al 33%"}, {"frequency_cm-1": 428, "symmetry": "B1", "area_percent_of_strongest": 6, "kinetic_energy_and_motion": "O 52%, Al 45%"}, {"frequency_cm-1": 429, "symmetry": "B2", "area_percent_of_strongest": 4, "kinetic_energy_and_motion": "O 57%, Al 41%"}, {"frequency_cm-1": 431, "symmetry": "A1", "area_percent_of_strongest": 17, "kinetic_energy_and_motion": "O 77%, Al 18%"}, {"frequency_cm-1": 484, "symmetry": "A1", "area_percent_of_strongest": 2, "kinetic_energy_and_motion": "O 83%"}, {"frequency_cm-1": 506, "symmetry": "B2", "area_percent_of_strongest": "<1", "kinetic_energy_and_motion": "O 83%, Al 16%"}, {"frequency_cm-1": 507, "symmetry": "B1", "area_percent_of_strongest": "<1", "kinetic_energy_and_motion": "O 89%"}, {"frequency_cm-1": 584, "symmetry": "A2", "area_percent_of_strongest": 2, "kinetic_energy_and_motion": "O 82%, Al 18%; stretches Al–O"}, {"frequency_cm-1": 606, "symmetry": "A1", "area_percent_of_strongest": 91, "kinetic_energy_and_motion": "O 67%, Al 32%"}, {"frequency_cm-1": 618, "symmetry": "A1", "area_percent_of_strongest": 19, "kinetic_energy_and_motion": "O 53%, Al 47%; stretches Al–O"}, {"frequency_cm-1": 626, "symmetry": "B2", "area_percent_of_strongest": 16, "kinetic_energy_and_motion": "O 75%, Al 25%; stretches Al–O"}, {"frequency_cm-1": 631, "symmetry": "A1", "area_percent_of_strongest": 100, "kinetic_energy_and_motion": "O 78%, Al 22%"}, {"frequency_cm-1": 634, "symmetry": "B1", "area_percent_of_strongest": 20, "kinetic_energy_and_motion": "O 69%, Al 31%; stretches Al–O"}, {"frequency_cm-1": 663, "symmetry": "B2", "area_percent_of_strongest": 10, "kinetic_energy_and_motion": "Al 65%, O 34%; stretches Al–O"}, {"frequency_cm-1": 668, "symmetry": "A2", "area_percent_of_strongest": 2, "kinetic_energy_and_motion": "Al 55%, O 44%; stretches Al–O"}, {"frequency_cm-1": 699, "symmetry": "B1", "area_percent_of_strongest": "<1", "kinetic_energy_and_motion": "Al 65%, O 35%; stretches Al–O"}, {"frequency_cm-1": 703, "symmetry": "A1", "area_percent_of_strongest": 4, "kinetic_energy_and_motion": "O 50%, Al 50%; stretches Al–O"}, {"frequency_cm-1": 766, "symmetry": "B2", "area_percent_of_strongest": 9, "kinetic_energy_and_motion": "O 56%, Al 44%; stretches Al–O"}, {"frequency_cm-1": 771, "symmetry": "A1", "area_percent_of_strongest": 14, "kinetic_energy_and_motion": "O 60%, Al 40%; stretches Al–O"}, {"frequency_cm-1": 776, "symmetry": "B2", "area_percent_of_strongest": 11, "kinetic_energy_and_motion": "O 68%, Al 32%; stretches Al–O"}, {"frequency_cm-1": 780, "symmetry": "B1", "area_percent_of_strongest": 9, "kinetic_energy_and_motion": "O 61%, Al 39%; stretches Al–O"}, {"frequency_cm-1": 794, "symmetry": "A1", "area_percent_of_strongest": 12, "kinetic_energy_and_motion": "O 56%, Al 43%; stretches Al–O"}, {"frequency_cm-1": 807, "symmetry": "A2", "area_percent_of_strongest": 3, "kinetic_energy_and_motion": "O 74%, Al 26%; stretches Al–O"}, {"frequency_cm-1": 821, "symmetry": "B1", "area_percent_of_strongest": 5, "kinetic_energy_and_motion": "O 70%, Al 30%; stretches Al–O"}, {"frequency_cm-1": 826, "symmetry": "B2", "area_percent_of_strongest": 2, "kinetic_energy_and_motion": "O 74%, Al 26%; stretches Al–O"}, {"frequency_cm-1": 834, "symmetry": "B1", "area_percent_of_strongest": 3, "kinetic_energy_and_motion": "O 72%, Al 28%; stretches Al–O"}, {"frequency_cm-1": 853, "symmetry": "A1", "area_percent_of_strongest": 5, "kinetic_energy_and_motion": "O 79%, Al 21%; stretches Al–O"}, {"frequency_cm-1": 875, "symmetry": "A2", "area_percent_of_strongest": "<1", "kinetic_energy_and_motion": "O 75%, Al 24%; stretches Al–O"}, {"frequency_cm-1": 881, "symmetry": "A1", "area_percent_of_strongest": 1, "kinetic_energy_and_motion": "O 79%, Al 21%; stretches Al–O"}, {"frequency_cm-1": 915, "symmetry": "B2", "area_percent_of_strongest": "<1", "kinetic_energy_and_motion": "O 76%, Al 24%; stretches Al–O"}, {"frequency_cm-1": 942, "symmetry": "B1", "area_percent_of_strongest": "<1", "kinetic_energy_and_motion": "O 76%, Al 24%; stretches Al–O"}], "optical_modes_by_where_symmetry_allows_them": {"Raman": "13A2", "Raman and infrared": "20A1 + 18B1 + 18B2"}, "mean_electronic_permittivity": 3.07}, "ground_state": {"method": "r²SCAN", "program": "dft", "energy_above_hull_meV_per_atom": 34, "magnetic_order": "none"}, "notes_on_the_results": {"notes": ["The line at 606 cm⁻¹ is 91% as strong as the strongest, so a small error could make them change places.", "In the vibration at 631 cm⁻¹, with the largest move of an atom taken as 0.1 Å, the first-order changes of length include −0.05 to +0.08 Å for Al–O (1.72 to 1.76 Å long, and changing most at 1.75), −0.06 to 0.00 Å for Y–O (2.30 to 2.44 Å long, and changing most at 2.36) and −0.07 to +0.01 Å for Ca–O (2.40 to 2.58 Å long, and changing most at 2.40).", "For the three strongest lines, the sites with at least 15% of the kinetic energy are: O5 (40%) and O6 (15%) in the A1 line at 631 cm⁻¹; Al2 (31%), O1 (30%), O6 (18%) and O3 (17%) in the A1 line at 606 cm⁻¹; Ca (53%) and Y (30%) in the A2 line at 69 cm⁻¹. An element's sites are numbered in the structure's order.", "The lowest frequency is too near zero to tell whether the crystal would distort, since for such a vibration a real one under 24 cm⁻¹ can't be told from an imaginary one.", "Polar modes are given at their transverse frequencies, with only the Raman area that is scattered within about 15 cm⁻¹ of those. Their longitudinal and oblique waves scatter at other frequencies, up to 968 cm⁻¹, and are left out of the lines, the total and the shares."]}, "run_times": {"this_property": ["r²SCAN DFPT Γ-point phonons, permittivity and Born charges with their ground state (24 atoms, 45 k-points, further k-points of its own for the field's response): 47 s on 16 vCPUs (Intel Xeon).", "r²SCAN DFPT Raman tensors and χ⁽²⁾ with their ground state (24 atoms, 12 k-points, 36-point k-mesh for the density and further k-points of its own for the field's response): 76 s on 16 vCPUs (Intel Xeon).", "Together these used 33 vCPU-minutes."]}}